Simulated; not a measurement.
{"formula": "Sc2CoGa2", "space_group": "C2/m", "property": "magnetic moments under pressure", "method": {"name": "r²SCAN, from cells of slightly less and more volume with the shape and atoms relaxed, at 0 K", "program": "dft", "known_error": "In our tests of r²SCAN on three strongly magnetic metals, the net moment's fall with pressure was within 12% of the measured one in two of them, but three times too small in YFe₂, and in 29 crystals whose d ln m/d ln V was 1 or more, another meta-GGA found no magnetic order in half, and typically differed by a factor of two in the rest."}, "notes": ["The remaining notes are on the crystal's structure and ground state.", "r²SCAN puts the magnetic metals Cr, Fe and Co too low in energy beside many of their compounds, so one that has been made can seem unstable, most of all where that element is among its competing phases."], "caution": "The crystal's structure or ground state is in some doubt; see the notes after the results.", "structure": {"cell": {"a": 10.191, "b": 3.717, "c": 10.134, "beta": 115.07}, "sites": [["Sc", "4i", 0.0063, 0, 0.3303], ["Sc", "4i", 0.193, 0, 0.1259], ["Co", "4i", 0.2933, 0, 0.6714], ["Ga", "4i", 0.3478, 0, 0.4453], ["Ga", "4i", 0.4701, 0, 0.1105]], "relaxed_in": "r²SCAN", "starting_structure": "a calculated one from the Alexandria database"}, "values": {"log_moment_slope_with_log_volume": 6.2, "hydrostatic_bulk_modulus_GPa": 91.7}, "ground_state": {"method": "r²SCAN", "program": "dft", "energy_above_hull_meV_per_atom": 56, "magnetic_order": "antiferromagnetic"}, "notes_on_the_results": {"notes": ["With 2% less and more volume (steps of 0.02 in ln V), and the shape and atoms relaxed, in the same magnetic order, the pressure changes by +1.91 and −1.76 GPa, which is a bulk modulus of 91.7 GPa. Each 1% of volume changes a by 0.32%, b by 0.47% and c by 0.26%, and the angles too.", "The integral of the spin density's size, which is 0.26 μB per atom, changes by −13.40% when squeezed and by +11.41% when stretched, so d ln m/d ln V is 6.20.", "The remaining notes are on the crystal's structure and ground state.", "DFT often gives a metal weak moments that the real one lacks, so this one's may not be real."]}, "run_times": {"this_property": ["r²SCAN relaxation in a fixed cell, 11 runs (20 atoms, 288 k-points, spin-polarised): from 72 s (2 steps) to 5.6 min (4 steps) on 16 vCPUs, summing to 32 min."]}}